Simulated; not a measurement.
{"material": "amorphous SiO₂/largely crystalline HfO₂ with an oxide layer of 50% Ca and 50% Sm", "family": "dipole layers between amorphous silica and largely crystalline hafnia", "design": {"dopant": "Sm", "codopant": "Ca", "share": 50}, "added_cations_1e14_per_cm2": {"Ca": 3.63, "Sm": 3.63}, "method": "Learned potentials made this structure. NEP89 quenched the two films, and PET-MAD relaxed them, and then, with every mass set to 25 u, melted the middle of the stack at 5000 K, held it at 3200 K for 4.5 ps, cooled it to 1400 K in 9 ps and then to 100 K, and relaxed it. r²SCAN in our DFT code at 500 eV (PAW, Γ point, dipole correction) then relaxed it for up to 12 steps, towards 0.12 eV/Å. Atoms tagged 0 stayed where the potentials put them, and those tagged 2 moved as one body. The undoped stacks' and crystalline oxides' values were calculated beforehand in our DFT code, with the same PAW files. A threshold shift is the vacuum step of a blank, which is the same stack with a layer of HfO₂, less this stack's. The learned potential is poor for open 4f shells, so it melted Y in place of Sm, and only the DFT relaxation tells the two apart. There Sm is trivalent, with its 4f electrons held in the core, so their levels are left out of the gap.", "check_against_measurements": "This method missed its check: for six elements, differences between mean shifts were 0.32 V off, where 0.25 was allowed and predicting no change gives 0.44. That supports a large change's direction, and not its size. The other quantities are unchecked. No measured shift was compared for Ca. No measured shift was compared for Sm.", "limits": "There is no silicon channel, gate metal or fixed charge, and the layer was put at the interface by hand. The potentials have no explicit long-range electrostatics. PET-MAD's energies favour large dipoles more than r²SCAN's do, so it probably exaggerates differences between layers. The slab's free faces can set its gap. The melt's height is fixed by an assumed volume for each oxide, which the added thickness mostly repeats.", "note": "This is one small glass. Its step scatters from glass to glass by 0.6 to 1.2 V, depending on the layer, so only the mean of many is a prediction. A state's shares are as our DFT code divides it among the atoms, and another division would give other shares.", "caution": "Some of these results are doubtful; see the notes after them.", "zero_of_the_shifts": "The blank only adds HfO₂ to HfO₂, which should shift nothing, yet its vacuum step lies 0.26 ± 0.05 V from that of the stack with no layer, for an unknown cause. So the zero of these shifts is unsure by about that much, and those from the blank were mostly more negative than the measured ones.", "threshold_shift_of_all_cells_V": {"mean": -0.645, "standard_error": 0.078, "cells": 128, "mean_from_the_stack_with_no_layer": -0.38}, "r2SCAN": {"vacuum_step_hafnia_less_silica_eV": -0.973, "slab_gap_eV": 4.228, "highest_filled_state_shares": {"O": 0.96, "Si": 0.0, "Hf": 0.03, "Ca": 0.0, "Sm": 0.01}, "lowest_empty_state_shares": {"O": 0.4, "Si": 0.0, "Hf": 0.59, "Ca": 0.01, "Sm": 0.0}, "threshold_shift_V": -0.043, "largest_force_left_eV_per_angstrom": 0.048, "dopants": {"Ca": {"effective_coordination_number": 4.57, "oxygen_bond_angstrom": 2.38, "share_of_its_oxygens_on_Si": 0.24, "share_of_its_oxygens_on_Hf": 0.81}, "Sm": {"effective_coordination_number": 5.44, "oxygen_bond_angstrom": 2.356, "share_of_its_oxygens_on_Si": 0.39, "share_of_its_oxygens_on_Hf": 0.67}}, "Si_O_Si_bridges": 44, "oxygens_on_one_Si": 8, "O_O_bonds": 0}, "structure_from_the_learned_potentials": {"cell_angstrom": [10.5, 10.5, 29.0], "elements": "O Si O O O Si Si Si Si O O Si O O O O Si O O O O O O Si O Si O O O O O Si O O O O Si O O Si O O Si O Si Si O O O Si Si Si Si O Si Si O Si O O O Si Si O O O O O O O O O O Hf O O O Hf Hf Hf O O O Hf O O O O Hf Hf Hf Hf O Hf Hf O O O O O Hf Hf O O O Hf Hf Hf O O O O O O O Hf O O O O O O O Hf O O Hf Hf Hf O O Hf O O O O Hf O O O O O O Hf O O O Ca O Ca Sm Ca Sm O O Ca O Sm O O Sm O", "tags": "100111011111110000011000110101110111101010111000010100011101000001110001222211122121211111112122112221212221222211121112211212122111221122112212111111111111111111", "positions_angstrom": [[4.543, 9.225, 12.128], [4.524, 10.298, 5.84], [1.972, 4.996, 6.386], [3.311, 0.061, 9.785], [1.958, 4.528, 10.61], [3.951, 1.206, 10.744], [3.104, 3.962, 6.957], [9.706, 6.358, 12.152], [5.715, 8.664, 11.168], [0.927, 8.536, 10.354], [7.282, 3.056, 14.496], [0.668, 8.889, 11.923], [3.474, 1.252, 12.233], [7.45, 2.722, 10.174], [4.598, 0.019, 7.478], [3.506, 0.895, 5.177], [0.924, 6.164, 6.852], [7.426, 4.479, 6.234], [9.435, 8.549, 8.55], [0.844, 2.517, 12.097], [7.234, 9.181, 11.462], [1.912, 10.171, 6.782], [0.801, 6.593, 8.421], [9.848, 1.529, 6.185], [0.298, 7.508, 12.754], [5.885, 3.539, 13.84], [3.828, 8.836, 5.616], [7.91, 1.113, 12.08], [4.62, 3.964, 6.289], [2.451, 4.18, 13.2], [4.504, 4.99, 10.85], [10.453, 7.575, 9.419], [3.237, 8.404, 8.135], [5.592, 0.916, 10.655], [5.8, 5.116, 13.237], [10.435, 4.886, 12.263], [3.447, 9.0, 13.304], [7.57, 10.186, 7.434], [5.881, 2.778, 12.396], [2.565, 8.672, 6.66], [9.838, 9.832, 12.051], [9.697, 3.078, 6.591], [6.669, 1.894, 11.314], [5.753, 7.131, 11.615], [5.804, 5.555, 11.612], [2.15, 1.126, 6.06], [9.974, 0.565, 7.498], [9.91, 5.659, 6.468], [6.497, 2.114, 6.821], [3.406, 4.184, 9.976], [7.138, 0.727, 6.25], [8.442, 10.231, 11.346], [8.919, 4.444, 6.939], [8.658, 4.427, 8.558], [4.135, 9.626, 8.763], [7.343, 4.173, 9.468], [5.33, 8.89, 9.607], [1.331, 4.044, 12.016], [6.092, 4.233, 8.436], [1.902, 9.52, 12.777], [2.488, 2.455, 6.956], [8.942, 10.105, 8.316], [6.124, 3.7, 6.892], [1.508, 7.546, 6.178], [8.492, 1.073, 5.405], [7.111, 5.144, 10.732], [8.704, 0.158, 9.812], [9.615, 6.744, 10.544], [3.309, 4.565, 8.422], [6.03, 0.002, 5.304], [0.724, 1.404, 5.328], [3.74, 2.618, 9.996], [3.595, 2.82, 22.005], [5.345, 3.936, 22.286], [0.098, 5.346, 21.804], [5.339, 5.307, 23.755], [1.798, 3.779, 20.118], [7.138, 8.253, 19.476], [7.111, 5.038, 19.537], [7.098, 1.353, 23.396], [7.096, 0.097, 21.814], [0.323, 9.903, 15.664], [1.844, 0.057, 23.768], [7.818, 2.768, 16.516], [7.093, 8.07, 21.997], [5.32, 7.256, 16.042], [1.84, 9.537, 20.12], [9.222, 1.566, 19.661], [10.106, 5.316, 16.52], [3.698, 10.205, 19.555], [10.448, 3.241, 19.196], [0.448, 1.32, 16.436], [3.584, 5.347, 21.804], [4.238, 2.419, 17.003], [8.849, 3.935, 22.289], [8.842, 5.31, 23.756], [10.209, 9.148, 18.199], [5.358, 4.09, 20.208], [8.851, 0.058, 23.766], [5.346, 0.058, 23.769], [5.343, 9.188, 22.296], [3.474, 4.747, 19.603], [3.592, 0.096, 21.812], [2.916, 6.542, 19.214], [0.098, 2.82, 22.007], [3.589, 6.598, 23.39], [1.846, 3.938, 22.293], [10.45, 10.47, 19.621], [0.097, 0.098, 21.808], [0.092, 8.072, 22.0], [5.349, 2.5, 23.816], [1.838, 7.75, 23.819], [8.811, 4.043, 20.196], [4.204, 1.448, 18.803], [4.104, 9.202, 17.843], [3.597, 1.351, 23.396], [3.885, 4.3, 17.656], [8.349, 6.658, 19.406], [5.806, 6.625, 18.963], [1.848, 2.5, 23.823], [5.343, 7.748, 23.818], [8.232, 4.808, 16.102], [9.93, 3.135, 17.166], [7.09, 6.601, 23.385], [0.192, 5.202, 18.406], [7.088, 5.346, 21.8], [4.123, 7.226, 17.657], [8.844, 9.188, 22.292], [0.098, 1.349, 23.396], [2.573, 1.776, 16.129], [1.01, 5.506, 15.157], [8.965, 9.313, 16.526], [7.1, 2.821, 22.002], [8.839, 7.75, 23.817], [7.524, 9.023, 15.154], [0.962, 1.412, 18.507], [1.841, 9.188, 22.293], [3.591, 8.071, 22.006], [5.972, 1.524, 16.5], [7.068, 3.426, 18.24], [1.842, 5.308, 23.766], [8.847, 2.501, 23.823], [8.768, 9.267, 20.263], [0.092, 6.602, 23.39], [3.862, 9.845, 14.602], [8.418, 6.344, 13.025], [0.281, 2.199, 14.707], [9.364, 2.784, 13.152], [9.656, 7.317, 16.128], [7.041, 1.59, 19.873], [1.115, 7.886, 15.087], [7.359, 6.709, 14.914], [2.335, 1.977, 13.811], [4.609, 3.454, 14.859], [7.249, 9.22, 17.795], [0.159, 7.022, 19.659], [8.836, 0.925, 16.56], [5.64, 9.611, 15.997], [2.606, 7.041, 16.413], [5.421, 9.35, 20.187], [3.249, 5.547, 14.788], [3.088, 7.448, 13.686]]}, "structure_after_r2SCAN": {"cell_angstrom": [10.5, 10.5, 29.0], "elements": "O Si O O O Si Si Si Si O O Si O O O O Si O O O O O O Si O Si O O O O O Si O O O O Si O O Si O O Si O Si Si O O O Si Si Si Si O Si Si O Si O O O Si Si O O O O O O O O O O Hf O O O Hf Hf Hf O O O Hf O O O O Hf Hf Hf Hf O Hf Hf O O O O O Hf Hf O O O Hf Hf Hf O O O O O O O Hf O O O O O O O Hf O O Hf Hf Hf O O Hf O O O O Hf O O O O O O Hf O O O Ca O Ca Sm Ca Sm O O Ca O Sm O O Sm O", "tags": "100111011111110000011000110101110111101010111000010100011101000001110001222211122121211111112122112221212221222211121112211212122111221122112212111111111111111111", "positions_angstrom": [[4.605, 9.321, 12.138], [4.524, 10.298, 5.84], [1.972, 4.996, 6.386], [3.296, 0.067, 9.76], [1.927, 4.595, 10.597], [3.942, 1.232, 10.69], [3.104, 3.962, 6.957], [9.682, 6.411, 12.125], [5.719, 8.688, 11.157], [0.928, 8.557, 10.283], [7.238, 3.108, 14.438], [0.649, 8.929, 11.83], [3.497, 1.243, 12.182], [7.482, 2.765, 10.197], [4.598, 0.019, 7.478], [3.506, 0.895, 5.177], [0.924, 6.164, 6.852], [7.426, 4.479, 6.234], [9.435, 8.549, 8.55], [0.842, 2.585, 12.088], [7.244, 9.177, 11.431], [1.912, 10.171, 6.782], [0.801, 6.593, 8.421], [9.848, 1.529, 6.185], [0.298, 7.555, 12.667], [5.844, 3.587, 13.784], [3.828, 8.836, 5.616], [7.861, 1.118, 12.071], [4.62, 3.964, 6.289], [2.429, 4.3, 13.18], [4.494, 5.001, 10.825], [10.444, 7.574, 9.396], [3.237, 8.404, 8.135], [5.587, 0.974, 10.564], [5.779, 5.154, 13.201], [10.392, 4.936, 12.255], [3.408, 9.16, 13.221], [7.57, 10.186, 7.434], [5.839, 2.808, 12.35], [2.565, 8.672, 6.66], [9.822, 9.863, 12.007], [9.697, 3.078, 6.591], [6.648, 1.922, 11.286], [5.702, 7.162, 11.608], [5.782, 5.588, 11.585], [2.15, 1.126, 6.06], [9.974, 0.565, 7.498], [9.91, 5.659, 6.468], [6.497, 2.114, 6.821], [3.37, 4.212, 9.977], [7.138, 0.727, 6.25], [8.42, 10.259, 11.323], [8.919, 4.444, 6.939], [8.658, 4.427, 8.558], [4.135, 9.626, 8.763], [7.341, 4.197, 9.466], [5.332, 8.901, 9.599], [1.308, 4.118, 12.015], [6.092, 4.233, 8.436], [1.868, 9.6, 12.649], [2.488, 2.455, 6.956], [8.942, 10.105, 8.316], [6.124, 3.7, 6.892], [1.508, 7.546, 6.178], [8.492, 1.073, 5.405], [7.096, 5.191, 10.711], [8.691, 0.189, 9.795], [9.594, 6.757, 10.512], [3.309, 4.565, 8.422], [6.03, 0.002, 5.304], [0.724, 1.404, 5.328], [3.68, 2.643, 9.974], [3.378, 3.186, 21.903], [5.128, 4.303, 22.184], [-0.119, 5.713, 21.703], [5.121, 5.674, 23.653], [1.602, 4.113, 20.026], [6.944, 8.582, 19.409], [6.922, 5.375, 19.441], [6.881, 1.72, 23.294], [6.879, 0.463, 21.712], [0.22, 10.175, 15.636], [1.627, 0.423, 23.666], [7.716, 3.004, 16.474], [6.875, 8.437, 21.895], [5.201, 7.484, 16.008], [1.637, 9.865, 20.038], [8.996, 1.888, 19.53], [9.968, 5.545, 16.416], [3.488, 10.55, 19.47], [10.254, 3.56, 19.138], [0.342, 1.573, 16.426], [3.366, 5.714, 21.703], [4.164, 2.687, 17.003], [8.632, 4.301, 22.187], [8.625, 5.676, 23.654], [10.064, 9.419, 18.155], [5.161, 4.436, 20.101], [8.633, 0.424, 23.664], [5.128, 0.424, 23.667], [5.126, 9.554, 22.194], [3.282, 5.049, 19.489], [3.375, 0.462, 21.71], [2.768, 6.847, 19.122], [-0.12, 3.186, 21.905], [3.372, 6.965, 23.288], [1.629, 4.304, 22.191], [10.239, 10.792, 19.552], [-0.12, 0.464, 21.706], [-0.126, 8.438, 21.898], [5.132, 2.866, 23.714], [1.621, 8.117, 23.718], [8.6, 4.372, 20.1], [4.105, 1.804, 18.824], [3.903, 9.554, 17.759], [3.38, 1.717, 23.294], [3.706, 4.59, 17.519], [8.158, 6.998, 19.339], [5.626, 6.97, 18.903], [1.631, 2.866, 23.721], [5.126, 8.114, 23.716], [8.105, 5.014, 15.946], [9.79, 3.398, 17.111], [6.873, 6.967, 23.283], [-0.007, 5.497, 18.321], [6.871, 5.712, 21.699], [3.992, 7.576, 17.614], [8.626, 9.554, 22.19], [-0.12, 1.715, 23.294], [2.518, 1.939, 16.222], [0.919, 5.713, 15.115], [8.86, 9.554, 16.464], [6.882, 3.187, 21.9], [8.622, 8.116, 23.715], [7.459, 9.25, 15.046], [0.806, 1.724, 18.501], [1.624, 9.554, 22.191], [3.374, 8.437, 21.904], [5.899, 1.76, 16.546], [6.875, 3.78, 18.123], [1.625, 5.674, 23.665], [8.63, 2.867, 23.721], [8.544, 9.632, 20.165], [-0.126, 6.968, 23.288], [3.665, 10.113, 14.492], [8.386, 6.462, 12.986], [0.256, 2.45, 14.712], [9.349, 2.853, 13.112], [9.507, 7.541, 16.07], [6.801, 1.938, 19.772], [1.046, 8.139, 14.996], [7.276, 6.937, 14.84], [2.394, 2.027, 13.844], [4.563, 3.474, 14.793], [7.123, 9.482, 17.701], [-0.044, 7.355, 19.54], [8.732, 1.164, 16.498], [5.546, 9.928, 15.898], [2.489, 7.295, 16.393], [5.205, 9.689, 20.085], [3.228, 5.699, 14.85], [3.107, 7.621, 13.65]]}, "notes_on_the_results": {"known_limit": "Where our DFT code holds a lanthanide's 4f shell in the core, it uses pslibrary's PAW files with an added f projector. That projector was set by agreement with VASP, so a repeat in VASP isn't wholly independent. "}, "run_times": ["melt and quench of 2 cells with the learned potential PET-MAD, 64 runs (162 atoms): 2,143 to 5,808 s each on 4 vCPUs (AMD EPYC, Intel Xeon).", "r²SCAN relaxation in our DFT code, 128 runs (162 atoms): 126 to 911 s each on 16 vCPUs (AMD EPYC, Intel Xeon).", "HSE06 single point in our DFT code, 4 runs (162 atoms): 661 to 1,191 s each on 16 vCPUs (AMD EPYC, Intel Xeon)."]}